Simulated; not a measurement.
{"series": "On the (110) face of a rutile difluoride, Ga(NMe₂)₃ hands one NMe₂ to a metal atom, and leaves with one of the surface's halogen atoms", "what_changes": "the compound", "about": "These values are gathered from the members' own records, and the series may have further members that aren't given here. A pair of members is compared in the methods that have both. The methods disagree on it if two put it in opposite orders, each by more than any stated margin, and it's otherwise too close to tell if one is within that margin. Signs are counted likewise. A percentage is null where the mean size is within the margin. Agreement between methods doesn't show that they're right.", "quantities": [{"quantity": "the adsorption energy, in eV", "methods_and_checks": ["A model of a step in thermal atomic layer etching. Materials and reagents are varied systematically, so this pair needn't be a known or workable etch. A star marks what is bound to the surface. Each gas is the one written molecule, though some would condense or form dimers, as those of Al and Ga do strongly. Plane-wave PAW DFT on slabs in the DFT code, with no zero-point terms. A learned potential proposed the structures, r²SCAN+rVV10 converged them, and any other method is a single point on those. This sort missed our check against the temperatures at which chlorosilanes begin to exchange Cl for F on fluoride powders, which tests only an order. Over 14 cases, the path's highest point over the free reagent in r²SCAN+rVV10 put 16 of 22 like pairs (73%) in the measured order, where the mark was 75% and chance gives 50%. No other reagent or sort of surface was tested. Si(CH₃)₄, which doesn't react, lay above SiCl₄ on 5 of the 5 fluorides that have both values, where the mark was 5 of 6. No single step's measured barrier was found. RPBE has no dispersion term, so can put a state that dispersion binds, as it does a large adsorbed molecule, far too high. The methods' agreement is therefore also counted without it. A search with twice the effort and another seed led DFT to a highest saddle or a product over 0.1 eV lower in 8 of 28 repeated cases (by up to 1.19 eV), and to another sort of outcome in 3. On bare oxides alone, it found a lower one in 4 of 7. "], "members": [{"member": "MgF₂", "note": "F* + Ga(NMe₂)₃ → NMe₂* + GaF(NMe₂)₂. NMe₂ is dimethylamide. Its own record lists a doubt.", "r²SCAN+rVV10": -2.29, "HSE06-D3(BJ)": -2.2, "rev-vdW-DF2": -1.87, "RPBE": 0.07, "ωB97M-V": -2.3}, {"member": "ZnF₂", "note": "F* + Ga(NMe₂)₃ → NMe₂* + GaF(NMe₂)₂. NMe₂ is dimethylamide. The gas is bound as an adduct, by its Ga to the surface's F. Its own record lists a doubt.", "r²SCAN+rVV10": -2.94, "HSE06-D3(BJ)": -2.55, "rev-vdW-DF2": -2.41, "RPBE": -0.18}], "agreement": {"margin": 0.03, "all methods but RPBE": {"on_each_member's_sign": {"agree": 2, "disagree": 0}, "on_each_pair's_order": {"agree": 1, "disagree": 0}}, "all methods": {"on_each_member's_sign": {"agree": 1, "disagree": 1}, "on_each_pair's_order": {"agree": 1, "disagree": 0}}, "HSE06-D3(BJ) against r²SCAN+rVV10": {"on_each_member's_sign": {"agree": 2, "disagree": 0}, "on_each_pair's_order": {"agree": 1, "disagree": 0}, "mean_difference": 0.24, "mean_absolute_difference_as_percent_of_the_mean_size": 9.2, "mean_absolute_difference_in_changes_between_members_as_percent_of_their_mean_size": 46.2}, "rev-vdW-DF2 against r²SCAN+rVV10": {"on_each_member's_sign": {"agree": 2, "disagree": 0}, "on_each_pair's_order": {"agree": 1, "disagree": 0}, "mean_difference": 0.475, "mean_absolute_difference_as_percent_of_the_mean_size": 18.2, "mean_absolute_difference_in_changes_between_members_as_percent_of_their_mean_size": 16.9}, "RPBE against r²SCAN+rVV10": {"on_each_member's_sign": {"agree": 1, "disagree": 1}, "on_each_pair's_order": {"agree": 1, "disagree": 0}, "mean_difference": 2.56, "mean_absolute_difference_as_percent_of_the_mean_size": 97.9, "mean_absolute_difference_in_changes_between_members_as_percent_of_their_mean_size": 61.5}}}, {"quantity": "the reaction energy, in eV", "methods_and_checks": ["A model of a step in thermal atomic layer etching. Materials and reagents are varied systematically, so this pair needn't be a known or workable etch. A star marks what is bound to the surface. Each gas is the one written molecule, though some would condense or form dimers, as those of Al and Ga do strongly. Plane-wave PAW DFT on slabs in the DFT code, with no zero-point terms. A learned potential proposed the structures, r²SCAN+rVV10 converged them, and any other method is a single point on those. This sort missed our check against the temperatures at which chlorosilanes begin to exchange Cl for F on fluoride powders, which tests only an order. Over 14 cases, the path's highest point over the free reagent in r²SCAN+rVV10 put 16 of 22 like pairs (73%) in the measured order, where the mark was 75% and chance gives 50%. No other reagent or sort of surface was tested. Si(CH₃)₄, which doesn't react, lay above SiCl₄ on 5 of the 5 fluorides that have both values, where the mark was 5 of 6. No single step's measured barrier was found. RPBE has no dispersion term, so can put a state that dispersion binds, as it does a large adsorbed molecule, far too high. The methods' agreement is therefore also counted without it. A search with twice the effort and another seed led DFT to a highest saddle or a product over 0.1 eV lower in 8 of 28 repeated cases (by up to 1.19 eV), and to another sort of outcome in 3. On bare oxides alone, it found a lower one in 4 of 7. "], "members": [{"member": "MgF₂", "note": "F* + Ga(NMe₂)₃ → NMe₂* + GaF(NMe₂)₂. NMe₂ is dimethylamide. Its own record lists a doubt.", "r²SCAN+rVV10": 1.76, "HSE06-D3(BJ)": 1.71, "rev-vdW-DF2": 1.74, "RPBE": 2.02, "ωB97M-V": 1.72}, {"member": "ZnF₂", "note": "F* + Ga(NMe₂)₃ → NMe₂* + GaF(NMe₂)₂. NMe₂ is dimethylamide. The surface after is in the lowest form that was found with the ligand on that atom, and not the path's own. Its own record lists a doubt.", "r²SCAN+rVV10": 0.23, "rev-vdW-DF2": 0.21, "RPBE": 0.88, "HSE06-D3(BJ)": 0.44, "ωB97M-V": 0.24}], "agreement": {"margin": 0.03, "all methods but RPBE": {"on_each_member's_sign": {"agree": 2, "disagree": 0}, "on_each_pair's_order": {"agree": 1, "disagree": 0}}, "all methods": {"on_each_member's_sign": {"agree": 2, "disagree": 0}, "on_each_pair's_order": {"agree": 1, "disagree": 0}}, "HSE06-D3(BJ) against r²SCAN+rVV10": {"on_each_member's_sign": {"agree": 2, "disagree": 0}, "on_each_pair's_order": {"agree": 1, "disagree": 0}, "mean_difference": 0.08, "mean_absolute_difference_as_percent_of_the_mean_size": 13.1, "mean_absolute_difference_in_changes_between_members_as_percent_of_their_mean_size": 17.0}, "rev-vdW-DF2 against r²SCAN+rVV10": {"on_each_member's_sign": {"agree": 2, "disagree": 0}, "on_each_pair's_order": {"agree": 1, "disagree": 0}, "mean_difference": -0.02, "mean_absolute_difference_as_percent_of_the_mean_size": 2.0, "mean_absolute_difference_in_changes_between_members_as_percent_of_their_mean_size": 0.0}, "ωB97M-V against r²SCAN+rVV10": {"on_each_member's_sign": {"agree": 2, "disagree": 0}, "on_each_pair's_order": {"agree": 1, "disagree": 0}, "mean_difference": -0.015, "mean_absolute_difference_as_percent_of_the_mean_size": 2.5, "mean_absolute_difference_in_changes_between_members_as_percent_of_their_mean_size": 3.3}, "RPBE against r²SCAN+rVV10": {"on_each_member's_sign": {"agree": 2, "disagree": 0}, "on_each_pair's_order": {"agree": 1, "disagree": 0}, "mean_difference": 0.455, "mean_absolute_difference_as_percent_of_the_mean_size": 45.7, "mean_absolute_difference_in_changes_between_members_as_percent_of_their_mean_size": 25.5}}}]}